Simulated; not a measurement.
{"formula": "V6O13", "space_group": "C2/m", "property": "shifts of the vibrations at Γ with pressure", "method": {"name": "harmonic modes at Γ, from force constants by displacements in r²SCAN+U, in cells with 2% less and more volume, with the shape and atoms relaxed, in the same magnetic order", "program": "The DFT code, with our own scripts for the modes and their slopes", "known_error": "In our only test on a metal, Sb, the slope was nearly twice the measured one, while in 14 insulators without moments, half of 62 measured slopes, all under 10 cm⁻¹ per GPa, were met within 0.4."}, "notes": ["A Grüneisen parameter is −d ln ν/d ln V, and a slope is that times the frequency over the bulk modulus, both at zero pressure and 0 K.", "A line whose frequency is imaginary or zero is given no shift.", "In our tests, two codes' Grüneisen parameters differed by up to 0.15 for lines above 170 cm⁻¹, and mostly by up to 0.4 for those from 90 to 150, and none under 90 was compared. For a line near 90 cm⁻¹ that pressure softens fast, they were −5.9 and −4.4.", "The cell's angles change too, so the axes' changes needn't add up to the volume's.", "A negative frequency is an imaginary one.", "The k-points can move a metal's low modes far: in our tests a denser mesh raised one by half in one metal, and made a large imaginary one real in another.", "Wavevectors q are in the reciprocal axes of the conventional cell.", "The remaining notes are on the crystal's structure and ground state.", "r²SCAN+U can choose the wrong magnetic order, or give one to a crystal that really has none.", "A U can give moments to a compound with one d electron that really has none, as it does the metal SrVO₃, and VO₂, whose ions really pair."], "caution": "Some of these results are doubtful; see the notes after them.", "values": {"highest_mode_slope_cm-1_per_GPa": null, "highest_mode_gruneisen_parameter": null, "least_gruneisen_parameter_of_modes_from_50_cm-1": null, "modes": [{"frequency_cm-1": -219, "symmetry": "Bu", "allowed_in": "infrared", "gruneisen_parameter": null, "slope_cm-1_per_GPa": null, "kinetic_energy_and_motion": "V 57%, O 43%; stretches V–O"}, {"frequency_cm-1": 96, "symmetry": "Au", "allowed_in": "infrared", "gruneisen_parameter": null, "slope_cm-1_per_GPa": null, "kinetic_energy_and_motion": "V 63%, O 37%"}, {"frequency_cm-1": 124, "symmetry": "Bu", "allowed_in": "infrared", "gruneisen_parameter": null, "slope_cm-1_per_GPa": null, "kinetic_energy_and_motion": "O 58%, V 42%"}, {"frequency_cm-1": 130, "symmetry": "Bg", "allowed_in": "Raman", "gruneisen_parameter": null, "slope_cm-1_per_GPa": null, "kinetic_energy_and_motion": "V 80%, O 20%"}, {"frequency_cm-1": 138, "symmetry": "Ag", "allowed_in": "Raman", "gruneisen_parameter": null, "slope_cm-1_per_GPa": null, "kinetic_energy_and_motion": "V 77%, O 23%"}, {"frequency_cm-1": 147, "symmetry": "Bg", "allowed_in": "Raman", "gruneisen_parameter": null, "slope_cm-1_per_GPa": null, "kinetic_energy_and_motion": "V 91%"}, {"frequency_cm-1": 158, "symmetry": "Ag", "allowed_in": "Raman", "gruneisen_parameter": null, "slope_cm-1_per_GPa": null, "kinetic_energy_and_motion": "V 76%, O 24%"}, {"frequency_cm-1": 160, "symmetry": "Bu", "allowed_in": "infrared", "gruneisen_parameter": null, "slope_cm-1_per_GPa": null, "kinetic_energy_and_motion": "O 96%"}, {"frequency_cm-1": 172, "symmetry": "Au", "allowed_in": "infrared", "gruneisen_parameter": null, "slope_cm-1_per_GPa": null, "kinetic_energy_and_motion": "O 70%, V 30%"}, {"frequency_cm-1": 184, "symmetry": "Au", "allowed_in": "infrared", "gruneisen_parameter": null, "slope_cm-1_per_GPa": null, "kinetic_energy_and_motion": "V 79%, O 21%"}, {"frequency_cm-1": 209, "symmetry": "Bg", "allowed_in": "Raman", "gruneisen_parameter": null, "slope_cm-1_per_GPa": null, "kinetic_energy_and_motion": "V 75%, O 25%"}, {"frequency_cm-1": 215, "symmetry": "Ag", "allowed_in": "Raman", "gruneisen_parameter": null, "slope_cm-1_per_GPa": null, "kinetic_energy_and_motion": "O 88%"}, {"frequency_cm-1": 225, "symmetry": "Bu", "allowed_in": "infrared", "gruneisen_parameter": null, "slope_cm-1_per_GPa": null, "kinetic_energy_and_motion": "V 55%, O 45%"}, {"frequency_cm-1": 233, "symmetry": "Ag", "allowed_in": "Raman", "gruneisen_parameter": null, "slope_cm-1_per_GPa": null, "kinetic_energy_and_motion": "V 57%, O 43%"}, {"frequency_cm-1": 250, "symmetry": "Bu", "allowed_in": "infrared", "gruneisen_parameter": null, "slope_cm-1_per_GPa": null, "kinetic_energy_and_motion": "V 60%, O 40%"}, {"frequency_cm-1": 264, "symmetry": "Bg", "allowed_in": "Raman", "gruneisen_parameter": null, "slope_cm-1_per_GPa": null, "kinetic_energy_and_motion": "O 95%"}, {"frequency_cm-1": 272, "symmetry": "Au", "allowed_in": "infrared", "gruneisen_parameter": null, "slope_cm-1_per_GPa": null, "kinetic_energy_and_motion": "O 84%, V 16%"}, {"frequency_cm-1": 290, "symmetry": "Ag", "allowed_in": "Raman", "gruneisen_parameter": null, "slope_cm-1_per_GPa": null, "kinetic_energy_and_motion": "O 85%, V 15%"}, {"frequency_cm-1": 300, "symmetry": "Ag", "allowed_in": "Raman", "gruneisen_parameter": null, "slope_cm-1_per_GPa": null, "kinetic_energy_and_motion": "V 52%, O 48%"}, {"frequency_cm-1": 304, "symmetry": "Bg", "allowed_in": "Raman", "gruneisen_parameter": null, "slope_cm-1_per_GPa": null, "kinetic_energy_and_motion": "O 85%"}, {"frequency_cm-1": 304, "symmetry": "Bu", "allowed_in": "infrared", "gruneisen_parameter": null, "slope_cm-1_per_GPa": null, "kinetic_energy_and_motion": "O 94%"}, {"frequency_cm-1": 307, "symmetry": "Au", "allowed_in": "infrared", "gruneisen_parameter": null, "slope_cm-1_per_GPa": null, "kinetic_energy_and_motion": "O 93%"}, {"frequency_cm-1": 311, "symmetry": "Ag", "allowed_in": "Raman", "gruneisen_parameter": null, "slope_cm-1_per_GPa": null, "kinetic_energy_and_motion": "O 84%, V 16%"}, {"frequency_cm-1": 319, "symmetry": "Bu", "allowed_in": "infrared", "gruneisen_parameter": null, "slope_cm-1_per_GPa": null, "kinetic_energy_and_motion": "O 92%"}, {"frequency_cm-1": 344, "symmetry": "Bu", "allowed_in": "infrared", "gruneisen_parameter": null, "slope_cm-1_per_GPa": null, "kinetic_energy_and_motion": "O 85%, V 15%"}, {"frequency_cm-1": 345, "symmetry": "Bg", "allowed_in": "Raman", "gruneisen_parameter": null, "slope_cm-1_per_GPa": null, "kinetic_energy_and_motion": "O 81%, V 19%"}, {"frequency_cm-1": 346, "symmetry": "Au", "allowed_in": "infrared", "gruneisen_parameter": null, "slope_cm-1_per_GPa": null, "kinetic_energy_and_motion": "O 81%, V 19%"}, {"frequency_cm-1": 346, "symmetry": "Ag", "allowed_in": "Raman", "gruneisen_parameter": null, "slope_cm-1_per_GPa": null, "kinetic_energy_and_motion": "O 73%, V 27%"}, {"frequency_cm-1": 349, "symmetry": "Bu", "allowed_in": "infrared", "gruneisen_parameter": null, "slope_cm-1_per_GPa": null, "kinetic_energy_and_motion": "O 73%, V 27%"}, {"frequency_cm-1": 382, "symmetry": "Bu", "allowed_in": "infrared", "gruneisen_parameter": null, "slope_cm-1_per_GPa": null, "kinetic_energy_and_motion": "O 53%, V 47%"}, {"frequency_cm-1": 383, "symmetry": "Ag", "allowed_in": "Raman", "gruneisen_parameter": null, "slope_cm-1_per_GPa": null, "kinetic_energy_and_motion": "O 69%, V 31%"}, {"frequency_cm-1": 410, "symmetry": "Ag", "allowed_in": "Raman", "gruneisen_parameter": null, "slope_cm-1_per_GPa": null, "kinetic_energy_and_motion": "O 71%, V 29%"}, {"frequency_cm-1": 417, "symmetry": "Bu", "allowed_in": "infrared", "gruneisen_parameter": null, "slope_cm-1_per_GPa": null, "kinetic_energy_and_motion": "O 75%, V 25%"}, {"frequency_cm-1": 419, "symmetry": "Au", "allowed_in": "infrared", "gruneisen_parameter": null, "slope_cm-1_per_GPa": null, "kinetic_energy_and_motion": "O 96%; stretches V–O"}, {"frequency_cm-1": 432, "symmetry": "Ag", "allowed_in": "Raman", "gruneisen_parameter": null, "slope_cm-1_per_GPa": null, "kinetic_energy_and_motion": "O 85%"}, {"frequency_cm-1": 440, "symmetry": "Bu", "allowed_in": "infrared", "gruneisen_parameter": null, "slope_cm-1_per_GPa": null, "kinetic_energy_and_motion": "O 91%"}, {"frequency_cm-1": 442, "symmetry": "Ag", "allowed_in": "Raman", "gruneisen_parameter": null, "slope_cm-1_per_GPa": null, "kinetic_energy_and_motion": "O 57%, V 43%"}, {"frequency_cm-1": 447, "symmetry": "Bu", "allowed_in": "infrared", "gruneisen_parameter": null, "slope_cm-1_per_GPa": null, "kinetic_energy_and_motion": "O 86%"}, {"frequency_cm-1": 479, "symmetry": "Bu", "allowed_in": "infrared", "gruneisen_parameter": null, "slope_cm-1_per_GPa": null, "kinetic_energy_and_motion": "O 58%, V 42%"}, {"frequency_cm-1": 487, "symmetry": "Ag", "allowed_in": "Raman", "gruneisen_parameter": null, "slope_cm-1_per_GPa": null, "kinetic_energy_and_motion": "O 78%, V 22%"}, {"frequency_cm-1": 503, "symmetry": "Au", "allowed_in": "infrared", "gruneisen_parameter": null, "slope_cm-1_per_GPa": null, "kinetic_energy_and_motion": "O 82%, V 18%; stretches V–O"}, {"frequency_cm-1": 510, "symmetry": "Bu", "allowed_in": "infrared", "gruneisen_parameter": null, "slope_cm-1_per_GPa": null, "kinetic_energy_and_motion": "O 94%"}, {"frequency_cm-1": 511, "symmetry": "Ag", "allowed_in": "Raman", "gruneisen_parameter": null, "slope_cm-1_per_GPa": null, "kinetic_energy_and_motion": "O 82%, V 18%"}, {"frequency_cm-1": 519, "symmetry": "Ag", "allowed_in": "Raman", "gruneisen_parameter": null, "slope_cm-1_per_GPa": null, "kinetic_energy_and_motion": "O 51%, V 49%"}, {"frequency_cm-1": 524, "symmetry": "Bg", "allowed_in": "Raman", "gruneisen_parameter": null, "slope_cm-1_per_GPa": null, "kinetic_energy_and_motion": "O 88%; stretches V–O"}, {"frequency_cm-1": 611, "symmetry": "Bg", "allowed_in": "Raman", "gruneisen_parameter": null, "slope_cm-1_per_GPa": null, "kinetic_energy_and_motion": "O 99%; stretches V–O"}, {"frequency_cm-1": 655, "symmetry": "Au", "allowed_in": "infrared", "gruneisen_parameter": null, "slope_cm-1_per_GPa": null, "kinetic_energy_and_motion": "O 95%; stretches V–O"}, {"frequency_cm-1": 688, "symmetry": "Ag", "allowed_in": "Raman", "gruneisen_parameter": null, "slope_cm-1_per_GPa": null, "kinetic_energy_and_motion": "O 82%, V 18%; stretches V–O"}, {"frequency_cm-1": 696, "symmetry": "Bu", "allowed_in": "infrared", "gruneisen_parameter": null, "slope_cm-1_per_GPa": null, "kinetic_energy_and_motion": "O 76%, V 24%; stretches V–O"}, {"frequency_cm-1": 705, "symmetry": "Bg", "allowed_in": "Raman", "gruneisen_parameter": null, "slope_cm-1_per_GPa": null, "kinetic_energy_and_motion": "O 96%; stretches V–O"}, {"frequency_cm-1": 859, "symmetry": "Ag", "allowed_in": "Raman", "gruneisen_parameter": null, "slope_cm-1_per_GPa": null, "kinetic_energy_and_motion": "O 76%, V 24%; stretches V–O"}, {"frequency_cm-1": 864, "symmetry": "Bu", "allowed_in": "infrared", "gruneisen_parameter": null, "slope_cm-1_per_GPa": null, "kinetic_energy_and_motion": "O 81%, V 19%; stretches V–O"}, {"frequency_cm-1": 874, "symmetry": "Bu", "allowed_in": "infrared", "gruneisen_parameter": null, "slope_cm-1_per_GPa": null, "kinetic_energy_and_motion": "O 80%, V 20%; stretches V–O"}, {"frequency_cm-1": 911, "symmetry": "Ag", "allowed_in": "Raman", "gruneisen_parameter": null, "slope_cm-1_per_GPa": null, "kinetic_energy_and_motion": "O 79%, V 21%; stretches V–O"}], "bulk_modulus_GPa": 175, "percent_change_of_axes_for_1_percent_of_volume": {"a": 0.32, "b": 0.24, "c": 0.45}}, "structure": {"cell": {"a": 11.919, "b": 3.662, "c": 10.144, "beta": 100.83}, "sites": [["V", "4i", 0.0868, 0, 0.6385], ["V", "4i", 0.1474, 0, 0.0019], ["V", "4i", 0.2125, 0, 0.364], ["O", "2a", 0, 0, 0], ["O", "4i", 0.0607, 0, 0.4069], ["O", "4i", 0.1135, 0, 0.8033], ["O", "4i", 0.1772, 0, 0.1987], ["O", "4i", 0.2482, 0, 0.591], ["O", "4i", 0.3196, 0, 0.9991], ["O", "4i", 0.3806, 0, 0.3852]], "relaxed_in": "r²SCAN+U (U = 1 eV on V)", "starting_structure": "a measured one from the Crystallography Open Database"}, "ground_state": {"method": "r²SCAN+U", "program": "dft", "energy_above_hull_meV_per_atom": 0, "magnetic_order": "ferromagnetic", "kind_of_order_is_decided_in_this_method": false}, "notes_on_the_results": {"notes": ["In frozen waves, with the same functional and other k-points, the mode nearest to the one at 219i cm⁻¹ lies at 199i, so that frequency is doubtful.", "The lines at 688 and 696 cm⁻¹ move too unevenly on the two sides to have a single slope. Squeezing and stretching give Grüneisen parameters of −0.05 and −0.30 at 688 cm⁻¹; −0.30 and −0.52 at 696 cm⁻¹. Any other figure for such a line is the mean of the two sides', and counts as no value.", "If it's really a metal, free electrons largely hide the infrared lines.", "Unless it comes from the unevenness of this run's forces, an imaginary frequency means that in r²SCAN+U the crystal would distort along that vibration. Moving the atoms along the vibration at 219i cm⁻¹ would lower the space group to Cm.", "No shift counts as a value, since the structure comes out unstable.", "In at least one of the cells the forces are far from proportional to the displacements, so these figures are rough.", "Its harmonic spectrum, by frozen waves, has a mode of 753i cm⁻¹ at q = (0, 1/2, 0), so the crystal may distort at 0 K, and all of this is for the undistorted structure. With a Hubbard U, so large an imaginary mode, beside unusually noisy force constants, probably means that the electrons' calculated state is itself unstable, or nearly so, to an order of charges or orbitals that its cell or symmetry leaves out. It then doesn't show that the real crystal distorts. The numbers here are for that same state, and may be far off. r²SCAN can invent an imaginary mode in a magnetic metal: in our test it gave a stable ferromagnet (hcp Co) a large one, in two programs.", "The remaining notes are on the crystal's structure and ground state.", "The magnetic order is undecided, since the lowest states are too close to rank with confidence.", "The crystal comes out as a metal with its U, which suits insulators: a U favours moments, and an order of charges or orbitals that would open a gap can be missed."]}, "run_times": {"this_property": ["r²SCAN+U relaxation in a fixed cell, 9 runs (19 atoms, 432 k-points, spin-polarised): from 61 s (4 steps) to 2.7 min (5 steps) on 16 vCPUs, summing to 15 min.", "r²SCAN+U finite-difference Γ-point phonons with their ground state, 3 runs (19 atoms, 432 k-points, spin-polarised): 76 min to 3.3 h each on 16 vCPUs, summing to 6.4 h.", "Together these used 106 vCPU-hours."]}}